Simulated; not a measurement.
{"material": "amorphous Sn₇₀Si₃₀ oxide", "family": "amorphous oxide semiconductors", "design": {"base": "Sn", "second": "Si", "second_percent": 30, "third": null, "third_percent": 0, "fourth": null, "fourth_percent": 0}, "nominal_atomic_percent": {"O": 66.67, "Si": 10.0, "Sn": 23.33}, "method": "One cell of this glass, which learned potentials quenched from the melt and DFT then relaxed. One cell's values scatter about the glass's. Springs kept the hot anions from pairing. So fast a quench leaves more disorder than a real glass has, and the composition may really crystallise or unmix. VASP then calculated the cells in r²SCAN+rVV10 at one k-point, without spin. A cell counts as relaxed if no force is over 0.15 eV/Å. A learned potential proposes how the ions follow a strain or a field, and directions in which it slides are pinned. That can leave one cell's modulus a fifth too high. The moduli are Voigt's averages, an upper bound. Neighbours are counted within 1.32 times the cation's usual distance to its three nearest anions, and their means are over the cations. The mean bond length averages each kind of bond's median. The formation energy is from the elements' crystals and molecules, whose runs had their own cutoff and k-meshes, with no correction. The electrons' responses are plain r²SCAN's. ε∞ is from our DFT code, by perturbation theory on a 3×3×3 mesh, with the cells as VASP had relaxed them. The ions' part of κ is VASP's, with Born charges from a finite field at one k-point. The spectrum is VASP's, of independent electrons on a 3×3×3 mesh, with the empty bands raised by HSE06's shift. Tauc's line is fitted where α is 30,000 to 200,000 per cm, and no gap is given where it ends well below the cells' lowest transitions. The index is at 633 nm, from our DFT code's ε∞, with that spectrum's dispersion.", "check_against_measurements": {"summary": "Against measurements on dense films and bulk glasses of oxides and oxynitrides, this method's mean error, and its root-mean-square error in a change, were: density 1% low and 5% (45 cases); Young's modulus 18% low and 21% (29 cases); index 1% high and 3% (34 cases); dielectric constant κ 3% low and 37% (76 cases); Tauc gap 13% low and 23% (31 cases, and 1 with no value). Over amorphous materials of all sorts, they were 1% high and 2% for 50 bond lengths, and 1% high and 13% for 53 coordination numbers. No formation energy or thermal conductivity was compared. Those cases had ε∞ from VASP's finite field at one k-point, so the index and κ with our DFT code's ε∞ haven't been compared with measurements.", "properties": {"density": {"bar": "met", "least_change_taken_as_resolved": "12%"}, "Young's modulus": {"bar": "missed, with an error in a change of 21% (23% among films), against a bar of 11% and 64% for predicting no change", "least_change_taken_as_resolved": "26%"}, "refractive index": {"bar": "missed, with an error in a change of 4.1% among films, against a bar of 3.5% and 19% for predicting no change", "least_change_taken_as_resolved": "7%"}, "dielectric constant κ": {"bar": "missed, with an error in a change of 37% (45% among films), against a bar of 15% and 90% for predicting no change", "least_change_taken_as_resolved": "57%"}, "mean bond length": {"bar": "missed, with an error in a change of 2.7% among films, against a bar of 2% and 22% for predicting no change", "least_change_taken_as_resolved": "4%"}, "mean coordination number": {"bar": "missed, with an error in a change of 13% (15% among films), against a bar of 10% and 69% for predicting no change", "least_change_taken_as_resolved": "17%"}}}, "atoms_in_the_cell": {"O": 66, "Si": 10, "Sn": 23}, "density_g_per_cm3": 5.42, "youngs_modulus_gpa": 117.174, "mean_coordination": 5.394, "mean_bond_length_angstrom": 1.957, "formation_energy_ev_per_atom": -2.05, "static_dielectric_constant": 13.157, "refractive_index": 1.967, "bulk_modulus_gpa": 98.933, "shear_modulus_gpa": 44.977, "electronic_dielectric_constant": 3.722, "hse06_gap_between_levels_at_gamma_ev": 2.539, "failures": [], "structure_from_the_learned_potential": {"cubic_cell_side_angstrom": 10.784, "positions_angstrom": {"O": [[6.294, 8.647, 8.935], [10.687, 9.234, 0.312], [6.393, 4.225, 0.391], [5.307, 2.874, 9.109], [4.996, 7.943, 4.452], [7.841, 4.714, 5.87], [8.608, 6.837, 7.44], [7.8, 9.385, 0.38], [9.168, 8.167, 9.409], [3.424, 1.872, 5.408], [8.559, 10.357, 5.134], [1.447, 3.348, 6.026], [8.533, 0.247, 2.564], [10.081, 3.734, 4.258], [9.956, 0.357, 9.386], [0.852, 0.655, 4.856], [1.24, 8.199, 5.434], [9.268, 1.734, 6.225], [5.869, 9.513, 2.545], [9.576, 5.523, 10.197], [8.252, 2.903, 1.394], [0.318, 5.847, 6.378], [2.804, 6.05, 5.268], [9.344, 7.477, 1.405], [3.883, 8.35, 9.936], [9.841, 9.128, 7.21], [9.364, 4.582, 7.744], [3.436, 10.332, 3.832], [4.7, 10.774, 8.94], [0.461, 6.287, 3.796], [6.133, 0.297, 4.952], [7.521, 0.014, 7.421], [5.672, 1.409, 2.147], [3.681, 6.229, 7.801], [1.302, 5.287, 9.114], [2.969, 1.773, 2.616], [7.715, 2.174, 4.347], [10.524, 4.554, 1.887], [6.572, 1.098, 10.56], [6.703, 2.078, 6.634], [1.408, 6.64, 0.579], [4.26, 3.864, 1.644], [4.229, 5.522, 10.156], [2.935, 1.782, 8.22], [2.288, 4.181, 3.36], [0.209, 2.327, 7.899], [1.176, 10.396, 7.08], [2.092, 10.472, 9.696], [10.279, 2.987, 10.304], [4.984, 3.325, 4.011], [6.802, 6.677, 1.663], [8.333, 2.354, 9.002], [1.042, 7.802, 8.684], [2.357, 9.281, 1.826], [6.7, 8.388, 6.22], [3.896, 6.88, 1.989], [8.118, 8.116, 3.584], [3.646, 1.442, 0.041], [6.167, 6.093, 7.166], [7.163, 4.792, 8.79], [1.99, 3.501, 0.694], [0.205, 9.398, 3.288], [4.752, 4.125, 6.442], [4.102, 8.884, 7.319], [8.693, 5.669, 3.25], [0.292, 1.584, 2.276]], "Si": [[3.234, 0.773, 9.43], [9.963, 1.928, 9.092], [1.241, 6.617, 5.276], [9.164, 8.633, 0.169], [7.843, 1.008, 5.774], [7.785, 5.424, 7.366], [2.726, 3.326, 2.083], [8.136, 6.975, 2.486], [10.204, 5.08, 3.329], [4.758, 9.104, 8.79]], "Sn": [[4.606, 1.214, 3.881], [1.559, 0.233, 2.973], [0.718, 8.095, 1.802], [5.178, 5.67, 1.155], [7.918, 8.787, 7.782], [0.454, 9.732, 8.849], [0.564, 4.677, 0.125], [10.417, 6.321, 8.319], [8.305, 3.919, 10.438], [6.546, 1.341, 8.542], [5.238, 2.513, 0.453], [6.828, 9.26, 4.453], [9.253, 2.073, 2.854], [2.67, 6.819, 9.537], [10.682, 9.737, 5.468], [6.435, 3.518, 5.295], [1.831, 1.422, 6.628], [10.213, 3.496, 6.301], [3.171, 3.969, 5.131], [5.059, 4.79, 8.391], [4.048, 8.663, 2.8], [4.762, 7.328, 6.342], [7.002, 0.036, 1.432]]}}, "structure_relaxed_by_dft": {"cubic_cell_side_angstrom": 10.761, "positions_angstrom": {"O": [[6.276, 8.612, 8.908], [10.672, 9.199, 0.303], [6.383, 4.22, 0.397], [5.291, 2.874, 9.099], [4.986, 7.913, 4.434], [7.866, 4.669, 5.851], [8.584, 6.828, 7.402], [7.78, 9.358, 0.39], [9.143, 8.136, 9.385], [3.408, 1.862, 5.401], [8.542, 10.324, 5.13], [1.433, 3.358, 6.031], [8.536, 0.242, 2.572], [10.081, 3.714, 4.248], [9.907, 0.34, 9.374], [0.84, 0.673, 4.843], [1.251, 8.206, 5.404], [9.254, 1.713, 6.21], [5.866, 9.491, 2.533], [9.557, 5.525, 10.178], [8.225, 2.881, 1.384], [0.31, 5.864, 6.363], [2.798, 6.042, 5.249], [9.33, 7.45, 1.407], [3.866, 8.346, 9.916], [9.833, 9.099, 7.192], [9.349, 4.575, 7.74], [3.427, 10.304, 3.838], [4.69, 0.003, 8.912], [0.46, 6.285, 3.778], [6.131, 0.294, 4.945], [7.504, 0.013, 7.415], [5.663, 1.402, 2.159], [3.682, 6.233, 7.786], [1.304, 5.275, 9.074], [2.962, 1.767, 2.614], [7.701, 2.179, 4.341], [10.512, 4.53, 1.875], [6.564, 1.08, 10.537], [6.679, 2.073, 6.62], [1.413, 6.624, 0.576], [4.248, 3.857, 1.652], [4.226, 5.523, 10.134], [2.924, 1.807, 8.22], [2.256, 4.164, 3.356], [0.199, 2.303, 7.886], [1.187, 10.379, 7.069], [2.082, 10.463, 9.687], [10.25, 2.983, 10.281], [4.967, 3.342, 4.004], [6.781, 6.658, 1.664], [8.297, 2.352, 8.99], [1.045, 7.796, 8.666], [2.356, 9.266, 1.811], [6.681, 8.375, 6.208], [3.887, 6.87, 1.985], [8.115, 8.077, 3.592], [3.654, 1.428, 0.065], [6.152, 6.04, 7.079], [7.138, 4.8, 8.767], [1.997, 3.492, 0.672], [0.197, 9.382, 3.276], [4.713, 4.07, 6.452], [4.085, 8.886, 7.291], [8.673, 5.63, 3.237], [0.299, 1.581, 2.252]], "Si": [[3.229, 0.785, 9.422], [9.927, 1.914, 9.08], [1.239, 6.62, 5.26], [9.143, 8.602, 0.169], [7.817, 1.002, 5.752], [7.776, 5.409, 7.337], [2.71, 3.315, 2.075], [8.123, 6.944, 2.482], [10.194, 5.062, 3.318], [4.744, 9.094, 8.766]], "Sn": [[4.597, 1.211, 3.888], [1.557, 0.234, 2.967], [0.718, 8.069, 1.803], [5.158, 5.648, 1.16], [7.906, 8.771, 7.762], [0.454, 9.718, 8.835], [0.566, 4.661, 0.105], [10.391, 6.328, 8.296], [8.286, 3.922, 10.41], [6.515, 1.337, 8.523], [5.241, 2.506, 0.465], [6.826, 9.235, 4.439], [9.244, 2.079, 2.851], [2.662, 6.81, 9.519], [10.655, 9.73, 5.456], [6.415, 3.52, 5.29], [1.823, 1.434, 6.629], [10.171, 3.483, 6.292], [3.149, 3.966, 5.124], [5.047, 4.779, 8.369], [4.045, 8.652, 2.793], [4.758, 7.325, 6.33], [7.005, 0.046, 1.436]]}}, "run_times": ["melt and quench on the learned potential PET-MAD-S 1.6, 6 runs (99 to 102 atoms): 2,658 to 4,437 s each on 16 vCPUs (AMD EPYC, Intel Xeon).", "r²SCAN response to a field in our DFT code, 4 runs (99 to 102 atoms): 25 to 31 s each on one H100."]}